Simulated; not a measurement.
{"formula": "BaAg2SiTe2Se2", "space_group": "C2", "property": "relaxed structure and formation energy", "method": {"name": "r²SCAN+rVV10", "program": "dft"}, "notes": ["A learned potential took the relaxation's first steps, and DFT finished it. No distortion of lower symmetry was looked for, except any that an order of spins or orbitals brings, so the crystal may be unstable against one.", "The values with spin–orbit coupling rest on a further run, with no atom moved. All the others leave it out.", "The hull is built from a list of measured and predicted phases of these elements, in the same method. Most of those were relaxed by a learned potential and then loosely by DFT, which in a few left the potential's cell as it was.", "In our tests the cohesive energies of 22 transition metals missed by 0.4 eV per atom on average, and a compound carries its elements' errors in proportion.", "Our list of phases has no other structure of this formula, so none was compared.", "r²SCAN+rVV10 puts Cu's and Ag's filled d levels too high, so such a compound's gap is typically 0.6 to 1.1 eV too narrow, and can close."], "caution": "Some of these results are doubtful; see the notes after them.", "structure": {"cell": {"a": 11.066, "b": 7.458, "c": 7.248, "beta": 129.98}, "sites": [["Ag", "4c", 0.1793, 0, 0.1977], ["Ba", "2a", 0, 0.4859, 0], ["Si", "2b", 0, 0.0245, 0.5], ["Te", "4c", 0.1539, 0.8118, 0.8509], ["Se", "4c", 0.1618, 0.195, 0.4782]], "relaxed_in": "r²SCAN+rVV10", "before_relaxation": {"source": "a calculated one from the Open Quantum Materials Database", "space_group": "C2", "cell": {"a": 11.229, "b": 7.555, "c": 7.275, "beta": 129.85}, "sites": [["Ag", "4c", 0.1843, 0, 0.2019], ["Ba", "2a", 0, 0.4861, 0], ["Si", "2b", 0, 0.02, 0.5], ["Te", "4c", 0.1572, 0.8101, 0.8539], ["Se", "4c", 0.1599, 0.1912, 0.4767]]}}, "values": {"formation_energy_eV_per_atom": -0.752, "energy_above_hull_meV_per_atom": 47, "cohesive_energy_eV_per_atom": 3.73, "band_gap_eV": 0.35, "gap_is_direct": true, "least_direct_gap_eV": 0.35, "density_g_per_cm3": 5.76, "volume_Å3_per_atom": 28.65, "magnetic_order": "none", "formation_energy_with_spin_orbit_eV_per_atom": -0.747, "band_gap_with_spin_orbit_eV": 0.37, "least_direct_gap_with_spin_orbit_eV": 0.37, "dimensions_of_bonding": 3, "is_polar": true, "nearest_neighbours_Å": {"Si–Se": 2.28, "Si–Te": 2.51, "Ag–Se": 2.61, "Ba–Se": 3.46}, "neighbours": {"Ag": "2 Se at 2.61 and 2.91 Å, 2 Te at 2.73 and 3.13 Å and 1 Ag at 3.06 Å [AgSe₂Te₂, with angles of 90 to 172°; 1 more Te at 3.74 Å]", "Ba": "4 Se (2 at 3.46 and 2 at 3.54 Å) and 4 Te (2 at 3.49 and 2 at 3.51 Å) [BaSe₄Te₄ triangular dodecahedron]", "Si": "2 Se at 2.28 Å (112° apart) and 2 Te at 2.51 Å [SiSe₂Te₂ tetrahedron, angles 102 to 112°]", "Te": "1 Si at 2.51 Å, 2 Ag at 2.73 and 3.13 Å and 2 Ba at 3.49 and 3.51 Å", "Se": "1 Si at 2.28 Å, 2 Ag at 2.61 and 2.91 Å and 2 Ba at 3.46 and 3.54 Å"}, "shortest_distances_of_other_pairs_Å": {"Ag–Si": 3.79, "Ag–Ba": 3.93}, "lowest_mixture_of_other_formulas": [{"formula": "Ag8SiTe6", "space_group": "Pmn2_1", "share_of_atoms": 0.469, "formation_energy_eV_per_atom": -0.085, "structure_is_from": "Alexandria"}, {"formula": "Ba2SiSe4", "space_group": "P2_1/m", "share_of_atoms": 0.438, "formation_energy_eV_per_atom": -1.718, "structure_is_from": "the Materials Project"}, {"formula": "SiTe2", "space_group": "P2_1/c", "share_of_atoms": 0.094, "formation_energy_eV_per_atom": -0.082, "structure_is_by_analogy": true}], "energy_above_that_mixture_meV_per_atom": 47}, "notes_on_the_results": {"notes": ["With a gap as narrow as this crystal's, r²SCAN+rVV10 can put the wrong valley lowest, as it does in Ge.", "Through its 2 Te and 2 Se, Ag shares edges with 4 Ba, and corners with 4 Ag (Ag–Se/Te–Ag 139 to 140°) and 4 Si. Through its 4 Te and 4 Se, Ba shares edges with 8 Ag and 2 Si, and corners with 8 Ba and 4 Si. Through its 2 Te and 2 Se, Si shares edges with 2 Ba, and corners with 8 Ag and 4 Ba.", "The formation energy is relative to fcc Ag, bcc Ba, diamond Si, trigonal Te and trigonal Se.", "No moments survive from a start with parallel spins.", "The band gap is direct, at the zone-boundary point k = (1, 0, 0). Here k is in the reciprocal axes of the conventional cell.", "Spin–orbit coupling changes the gap by at most a third, and on average narrows the direct gaps by under a third of the least one, so the bands are taken not to be inverted by it."], "on_the_method": {"known_error": "On compounds with a large volume per atom in our tests, it missed measured formation enthalpies by 0.06 eV per atom and volumes by 1.7% on average. Its competing phases and elements may have used any of our builds. Put on one zero, their energies agreed within 0.13 meV per atom in nine of ten, but about one magnetic run in fifty ended in another state."}}, "run_times": {"relaxation_and_ground_state": ["The learned potential PET-MAD, first guess at the structure, which DFT may not use (8 atoms): 13 s on 4 vCPUs (AMD EPYC).", "r²SCAN+rVV10 single point, 6 runs (8 atoms): from 12 s (60 k-points, light settings) to 24 s (192 k-points) on 4 vCPUs (AMD EPYC), summing to 1.8 min.", "r²SCAN+rVV10 relaxation (8 atoms, 96 k-points, 7 steps): 16 s on 16 vCPUs (AMD EPYC).", "r²SCAN+rVV10 single point with band energies (8 atoms, 105 k-points, bands at 150 k-points): 18 s on 16 vCPUs (AMD EPYC).", "r²SCAN+rVV10 single point with band energies (8 atoms, 105 k-points, bands at 5 k-points): 13 s on 4 vCPUs (AMD EPYC).", "r²SCAN+rVV10+SOC single point with band energies, 2 runs (8 atoms, 60 k-points): 17 s (bands at 10 k-points) and 29 s (with a search for the band edges over many further k-points) on 16 vCPUs (AMD EPYC).", "Together these used 30 vCPU-minutes."]}}